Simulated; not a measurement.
{"formula": "CsRb2FeCl5", "space_group": "I4/mcm", "property": "effective masses", "method": {"name": "r²SCAN+U+rVV10 without spin–orbit coupling or phonons, as the bare bands' conductivity masses, averaged over each edge's carriers at 300 K", "program": "The DFT code and BoltzTraP2 26.3.1"}, "notes": ["A carrier's mass is the harmonic mean over directions.", "The distance to the next band is the least at one k-point, among the states within 0.1 eV of the edge.", "The moments are held in their order, which a real crystal may have lost at 300 K. Another order, even of nearly the same energy, can halve or double a heavy mass.", "Values are capped at 50 mₑ. A heavier mass is only rough, and the interpolation's noise can make it far too light.", "These masses can depend strongly on the U, and with the same U two codes differed by a quarter in one of our tests. Real carriers in such a crystal may hop as small polarons, which are left out.", "Coordinates of k are in the reciprocal axes of the conventional cell.", "The remaining notes are on the crystal's structure and ground state.", "In our tests on five chlorides and bromides, the gap in r²SCAN with a U was up to 1.5 eV too narrow.", "r²SCAN+U+rVV10 can choose the wrong magnetic order, or give one to a crystal that really has none."], "caution": "Some of these results are doubtful; see the notes after them.", "structure": {"cell": {"a": 8.741, "c": 14.468}, "sites": [["Cs", "4a", 0, 0, 0.25], ["Rb", "8h", 0.1611, 0.6611, 0], ["Fe", "4b", 0, 0.5, 0.25], ["Cl", "4c", 0, 0, 0], ["Cl", "16l", 0.1445, 0.6445, 0.3512]], "relaxed_in": "r²SCAN+U+rVV10 (U = 2.5 eV on Fe)", "starting_structure": "a calculated one from the Alexandria database"}, "values": {"electron_mass_mₑ": "over 50", "electron_masses_by_direction_mₑ": {"in the ab plane": "over 50", "along c": "over 50"}, "electron_density_of_states_mass_mₑ": 23, "effective_density_of_conduction_states_at_300_K_per_cm3": 2.8e+21, "conduction_bottom_at": "zone-boundary point k = (0, 0, 1)", "distance_to_the_next_conduction_band_of_its_spin_eV": 0.39, "hole_mass_mₑ": "over 50", "hole_masses_by_direction_mₑ": {"in the ab plane": "over 50", "along c": "over 50"}, "hole_density_of_states_mass_mₑ": 19, "effective_density_of_valence_states_at_300_K_per_cm3": 2.1e+21, "valence_top_at": "zone-boundary point k = (0.5, 0.5, 0)", "distance_to_the_next_valence_band_of_its_spin_eV": 0.73}, "ground_state": {"method": "r²SCAN+U+rVV10", "program": "dft", "energy_above_hull_meV_per_atom": 6, "magnetic_order": "antiferromagnetic", "kind_of_order_is_decided_in_this_method": false}, "notes_on_the_results": {"notes": ["The conduction band comes within 0.02 eV of its bottom at the zone-boundary point k = (0.5, 0.5, 0) too.", "Electrons, whose edge lies at the zone-boundary point k = (0, 0, 1): 1600 mₑ in the ab plane and 4300 along c, with a harmonic mean of 2000. Their band comes within 0.02 eV of that edge at the zone-boundary point k = (0.5, 0.5, 0), where the gap counts as direct. Their density-of-states mass, with all bands and valleys, is 23.4 mₑ. At the edge's own wavevector, the next band of its spin lies 0.44 eV higher. Among the states within 0.1 eV of the edge, that vertical distance falls to about 0.39 eV.", "Holes, whose edge lies at the zone-boundary point k = (0.5, 0.5, 0): 91 mₑ in the ab plane and 210 along c, with a harmonic mean of 110. Their density-of-states mass, with all bands and valleys, is 19.3 mₑ. At the edge's own wavevector, the next band of its spin lies 0.83 eV lower. Among the states within 0.1 eV of the edge, that vertical distance falls to about 0.73 eV.", "The remaining notes are on the crystal's structure and ground state.", "The magnetic order is undecided, since the lowest states are too close to rank with confidence.", "The gap depends on the order: in r²SCAN+U+rVV10 and on the same k-points, another state, with a net moment of 4.0 μB per formula unit, has a gap that is 0.08 eV narrower."], "on_the_method": {"known_error": "We have no test on magnets or on bands as narrow as its electrons' and holes', whose masses depend strongly on the functional and the U, and whose real carriers often hop as small polarons."}}, "run_times": {"this_property": ["r²SCAN+U+rVV10 single point with band energies, 4 runs (18 atoms, 75 k-points, spin-polarised): from 30 s (bands at 40 k-points) to 5.2 min (bands at 320 k-points) on 16 vCPUs, summing to 9.9 min.", "BoltzTraP2, band interpolation and Boltzmann transport (18 atoms, 8 bands, 18 irreducible k-points): 5 s on 4 vCPUs (AMD EPYC).", "Together these used 2.6 vCPU-hours."]}}